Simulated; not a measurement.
{"formula": "C12H17Cl2N2O3Re", "space_group": "P1", "property": "electric field gradients and quadrupole couplings", "method": {"name": "r²SCAN+rVV10", "program": "dft", "known_error": "In our tests on 74 crystals, 83 quadrupole couplings of various elements lay typically 10% from the measured ones, and within 25% four times in five, though small ones can be far off."}, "notes": ["The gradients are for atoms at rest. Vzz is the tensor's principal value of largest size. A coupling is the size of eQVzz/h, for the isotope's tabulated quadrupole moment Q (Stone, IAEA, INDC(NDS)-0833, 2021). A site's number counts its element's sites in the structure's order. The gradients are calculated with harder PAW data than usual, which can change the gradients at elements other than Re by about a tenth.", "Spin–orbit coupling is left out, which can move the gradients at and beside Re. In our tests it moved some heavy elements' by next to nothing, and Bi's in Bi₂Se₃ by over half.", "Our tests had no ²H, and no ¹⁴N in a molecule. Where water or a CH₃, NH₃ or NH₄ group turns, a measured coupling is an average, and can be far smaller."], "caution": "Some of these results are doubtful; see the notes after them.", "structure": {"cell": {"a": 6.724, "b": 11.093, "c": 11.417, "alpha": 113.72, "beta": 96.63, "gamma": 96.19}, "sites": [["N", "1a", -0.0173, -0.0029, 0.0022], ["N", "1a", 0.0394, 0.3366, 0.6506], ["N", "1a", 0.1209, 0.1945, 0.2467], ["N", "1a", 0.1804, 0.5248, 0.894], ["H", "1a", 0.0767, 0.532, 0.1815], ["H", "1a", 0.0732, 0.6591, 0.1262], ["H", "1a", 0.1233, 0.9299, 0.8431], ["H", "1a", 0.2277, 0.497, 0.496], ["H", "1a", 0.2033, 0.3906, 0.9805], ["H", "1a", 0.3189, 0.7026, 0.3846], ["H", "1a", 0.3067, 0.8207, 0.3168], ["H", "1a", 0.2433, 0.6237, 0.9456], ["H", "1a", 0.2798, 0.0237, 0.4952], ["H", "1a", 0.3704, 0.2884, 0.3924], ["H", "1a", 0.4489, 0.674, 0.1288], ["H", "1a", 0.4434, 0.4292, 0.8791], ["H", "1a", 0.4228, 0.4774, 0.255], ["H", "1a", 0.4157, 0.5255, 0.7888], ["H", "1a", 0.5445, 0.7871, 0.3675], ["H", "1a", 0.4731, 0.2239, 0.6892], ["H", "1a", 0.4924, 0.4413, 0.1011], ["H", "1a", 0.4381, 0.8825, 0.6105], ["H", "1a", 0.5012, 0.0437, 0.7408], ["H", "1a", 0.6482, 0.5653, 0.2413], ["H", "1a", 0.6092, 0.008, 0.5984], ["H", "1a", 0.6989, 0.7247, 0.5671], ["H", "1a", 0.6978, 0.3132, 0.1957], ["H", "1a", 0.6831, 0.8826, 0.7898], ["H", "1a", 0.7325, 0.0177, 0.0964], ["H", "1a", 0.7427, 0.1123, 0.0047], ["H", "1a", 0.7799, 0.2381, 0.5143], ["H", "1a", 0.867, 0.8477, 0.5481], ["H", "1a", 0.8425, 0.1321, 0.8546], ["H", "1a", 0.8788, 0.5072, 0.3992], ["H", "1a", 0.9461, 0.7794, 0.6582], ["H", "1a", 0.9126, 0.8991, 0.9635], ["H", "1a", 0.9214, 0.0291, 0.4095], ["H", "1a", 0.9917, 0.0681, 0.7357], ["Re", "1a", 0.2304, 0.0155, 0.15], ["Re", "1a", 0.9332, 0.516, 0.7489], ["C", "1a", 0.0121, 0.1137, 0.4919], ["C", "1a", 0.0625, 0.0211, 0.8955], ["C", "1a", 0.1159, 0.4695, 0.9854], ["C", "1a", 0.1415, 0.4145, 0.4097], ["C", "1a", 0.151, 0.5766, 0.1245], ["C", "1a", 0.2228, 0.2999, 0.3535], ["C", "1a", 0.2111, 0.1115, 0.5398], ["C", "1a", 0.2294, 0.3335, 0.702], ["C", "1a", 0.2509, 0.1293, 0.9563], ["C", "1a", 0.3871, 0.742, 0.3218], ["C", "1a", 0.3334, 0.4555, 0.8191], ["C", "1a", 0.3202, 0.2222, 0.6462], ["C", "1a", 0.3751, 0.6303, 0.1869], ["C", "1a", 0.49, 0.5219, 0.1955], ["C", "1a", 0.5611, 0.9669, 0.6654], ["C", "1a", 0.7391, 0.923, 0.7241], ["C", "1a", 0.8177, 0.8123, 0.6187], ["C", "1a", 0.8354, 0.0811, 0.0688], ["C", "1a", 0.8458, 0.3121, 0.2434], ["C", "1a", 0.8954, 0.4005, 0.9396], ["C", "1a", 0.9076, 0.0437, 0.8021], ["C", "1a", 0.9375, 0.2007, 0.189], ["C", "1a", 0.9482, 0.4196, 0.3551], ["C", "1a", 0.9313, 0.2284, 0.549], ["O", "1a", 0.0671, 0.9248, 0.1959], ["O", "1a", 0.1043, 0.6076, 0.7086], ["O", "1a", 0.3102, 0.2017, 0.9066], ["O", "1a", 0.3461, 0.1299, 0.0635], ["O", "1a", 0.8071, 0.4048, 0.833], ["O", "1a", 0.8123, 0.3444, 0.9973], ["Cl", "1a", 0.3806, 0.8444, 0.0051], ["Cl", "1a", 0.531, 0.0748, 0.301], ["Cl", "1a", 0.6383, 0.4623, 0.5944], ["Cl", "1a", 0.7838, 0.6886, 0.8932]], "relaxed_in": "r²SCAN+rVV10", "starting_structure": "a measured one from the Crystallography Open Database"}, "values": {"sites": {"N1": {"Vzz_1e21_V_per_m2": -4.75, "asymmetry": 0.79, "isotope": "14N", "quadrupole_coupling_size_MHz": 2.35, "highest_NQR_line_MHz": 2.22}, "N2": {"Vzz_1e21_V_per_m2": -3.6, "asymmetry": 0.29, "isotope": "14N", "quadrupole_coupling_size_MHz": 1.78, "highest_NQR_line_MHz": 1.46}, "N3": {"Vzz_1e21_V_per_m2": -3.58, "asymmetry": 0.32, "isotope": "14N", "quadrupole_coupling_size_MHz": 1.77, "highest_NQR_line_MHz": 1.47}, "N4": {"Vzz_1e21_V_per_m2": -4.77, "asymmetry": 0.55, "isotope": "14N", "quadrupole_coupling_size_MHz": 2.36, "highest_NQR_line_MHz": 2.09}, "H1": {"Vzz_1e21_V_per_m2": 2.62, "asymmetry": 0.03, "isotope": "2H", "quadrupole_coupling_size_MHz": 0.181, "highest_NQR_line_MHz": 0.137}, "H2": {"Vzz_1e21_V_per_m2": 2.54, "asymmetry": 0.04, "isotope": "2H", "quadrupole_coupling_size_MHz": 0.175, "highest_NQR_line_MHz": 0.133}, "H3": {"Vzz_1e21_V_per_m2": 2.45, "asymmetry": 0.06, "isotope": "2H", "quadrupole_coupling_size_MHz": 0.169, "highest_NQR_line_MHz": 0.129}, "H4": {"Vzz_1e21_V_per_m2": 2.74, "asymmetry": 0.06, "isotope": "2H", "quadrupole_coupling_size_MHz": 0.189, "highest_NQR_line_MHz": 0.145}, "H5": {"Vzz_1e21_V_per_m2": 2.41, "asymmetry": 0.09, "isotope": "2H", "quadrupole_coupling_size_MHz": 0.167, "highest_NQR_line_MHz": 0.129}, "H6": {"Vzz_1e21_V_per_m2": 2.69, "asymmetry": 0.03, "isotope": "2H", "quadrupole_coupling_size_MHz": 0.186, "highest_NQR_line_MHz": 0.141}, "H7": {"Vzz_1e21_V_per_m2": 2.71, "asymmetry": 0.03, "isotope": "2H", "quadrupole_coupling_size_MHz": 0.187, "highest_NQR_line_MHz": 0.142}, "H8": {"Vzz_1e21_V_per_m2": 2.96, "asymmetry": 0.11, "isotope": "2H", "quadrupole_coupling_size_MHz": 0.204, "highest_NQR_line_MHz": 0.159}, "H9": {"Vzz_1e21_V_per_m2": 2.75, "asymmetry": 0.04, "isotope": "2H", "quadrupole_coupling_size_MHz": 0.19, "highest_NQR_line_MHz": 0.144}, "H10": {"Vzz_1e21_V_per_m2": 2.63, "asymmetry": 0.07, "isotope": "2H", "quadrupole_coupling_size_MHz": 0.181, "highest_NQR_line_MHz": 0.14}, "H11": {"Vzz_1e21_V_per_m2": 2.53, "asymmetry": 0.03, "isotope": "2H", "quadrupole_coupling_size_MHz": 0.175, "highest_NQR_line_MHz": 0.133}, "H12": {"Vzz_1e21_V_per_m2": 2.54, "asymmetry": 0.09, "isotope": "2H", "quadrupole_coupling_size_MHz": 0.175, "highest_NQR_line_MHz": 0.135}, "H13": {"Vzz_1e21_V_per_m2": 2.68, "asymmetry": 0.03, "isotope": "2H", "quadrupole_coupling_size_MHz": 0.185, "highest_NQR_line_MHz": 0.14}, "H14": {"Vzz_1e21_V_per_m2": 2.48, "asymmetry": 0.07, "isotope": "2H", "quadrupole_coupling_size_MHz": 0.171, "highest_NQR_line_MHz": 0.131}, "H15": {"Vzz_1e21_V_per_m2": 2.74, "asymmetry": 0.03, "isotope": "2H", "quadrupole_coupling_size_MHz": 0.189, "highest_NQR_line_MHz": 0.143}, "H16": {"Vzz_1e21_V_per_m2": 2.74, "asymmetry": 0.06, "isotope": "2H", "quadrupole_coupling_size_MHz": 0.189, "highest_NQR_line_MHz": 0.145}, "H17": {"Vzz_1e21_V_per_m2": 2.64, "asymmetry": 0.04, "isotope": "2H", "quadrupole_coupling_size_MHz": 0.182, "highest_NQR_line_MHz": 0.139}, "H18": {"Vzz_1e21_V_per_m2": 2.72, "asymmetry": 0.03, "isotope": "2H", "quadrupole_coupling_size_MHz": 0.188, "highest_NQR_line_MHz": 0.142}, "H19": {"Vzz_1e21_V_per_m2": 2.64, "asymmetry": 0.02, "isotope": "2H", "quadrupole_coupling_size_MHz": 0.183, "highest_NQR_line_MHz": 0.138}, "H20": {"Vzz_1e21_V_per_m2": 2.73, "asymmetry": 0.03, "isotope": "2H", "quadrupole_coupling_size_MHz": 0.189, "highest_NQR_line_MHz": 0.143}, "H21": {"Vzz_1e21_V_per_m2": 2.66, "asymmetry": 0.03, "isotope": "2H", "quadrupole_coupling_size_MHz": 0.184, "highest_NQR_line_MHz": 0.139}, "H22": {"Vzz_1e21_V_per_m2": 2.71, "asymmetry": 0.03, "isotope": "2H", "quadrupole_coupling_size_MHz": 0.187, "highest_NQR_line_MHz": 0.142}, "H23": {"Vzz_1e21_V_per_m2": 2.73, "asymmetry": 0.07, "isotope": "2H", "quadrupole_coupling_size_MHz": 0.188, "highest_NQR_line_MHz": 0.145}, "H24": {"Vzz_1e21_V_per_m2": 2.54, "asymmetry": 0.03, "isotope": "2H", "quadrupole_coupling_size_MHz": 0.175, "highest_NQR_line_MHz": 0.133}, "H25": {"Vzz_1e21_V_per_m2": 2.45, "asymmetry": 0.08, "isotope": "2H", "quadrupole_coupling_size_MHz": 0.17, "highest_NQR_line_MHz": 0.131}, "H26": {"Vzz_1e21_V_per_m2": 2.58, "asymmetry": 0.09, "isotope": "2H", "quadrupole_coupling_size_MHz": 0.178, "highest_NQR_line_MHz": 0.137}, "H27": {"Vzz_1e21_V_per_m2": 2.63, "asymmetry": 0.08, "isotope": "2H", "quadrupole_coupling_size_MHz": 0.182, "highest_NQR_line_MHz": 0.14}, "H28": {"Vzz_1e21_V_per_m2": 2.69, "asymmetry": 0.03, "isotope": "2H", "quadrupole_coupling_size_MHz": 0.186, "highest_NQR_line_MHz": 0.141}, "H29": {"Vzz_1e21_V_per_m2": 2.56, "asymmetry": 0.02, "isotope": "2H", "quadrupole_coupling_size_MHz": 0.177, "highest_NQR_line_MHz": 0.134}, "H30": {"Vzz_1e21_V_per_m2": 2.75, "asymmetry": 0.04, "isotope": "2H", "quadrupole_coupling_size_MHz": 0.19, "highest_NQR_line_MHz": 0.144}, "H31": {"Vzz_1e21_V_per_m2": 2.7, "asymmetry": 0.03, "isotope": "2H", "quadrupole_coupling_size_MHz": 0.187, "highest_NQR_line_MHz": 0.142}, "H32": {"Vzz_1e21_V_per_m2": 2.86, "asymmetry": 0.12, "isotope": "2H", "quadrupole_coupling_size_MHz": 0.198, "highest_NQR_line_MHz": 0.154}, "H33": {"Vzz_1e21_V_per_m2": 2.74, "asymmetry": 0.06, "isotope": "2H", "quadrupole_coupling_size_MHz": 0.19, "highest_NQR_line_MHz": 0.145}, "H34": {"Vzz_1e21_V_per_m2": 2.62, "asymmetry": 0.02, "isotope": "2H", "quadrupole_coupling_size_MHz": 0.181, "highest_NQR_line_MHz": 0.137}, "Re1": {"Vzz_1e21_V_per_m2": 21.4, "asymmetry": 0.32, "Vzz_axis": "towards a neighbouring O", "isotope": "187Re", "quadrupole_coupling_size_MHz": 1004, "highest_NQR_line_MHz": 296}, "Re2": {"Vzz_1e21_V_per_m2": 18.4, "asymmetry": 0.35, "Vzz_axis": "towards a neighbouring O", "isotope": "187Re", "quadrupole_coupling_size_MHz": 862, "highest_NQR_line_MHz": 253}, "C1": {"Vzz_1e21_V_per_m2": 3.69, "asymmetry": 0.04}, "C2": {"Vzz_1e21_V_per_m2": 3.28, "asymmetry": 0.25}, "C3": {"Vzz_1e21_V_per_m2": 3.43, "asymmetry": 0.36}, "C4": {"Vzz_1e21_V_per_m2": 3.66, "asymmetry": 0.04}, "C5": {"Vzz_1e21_V_per_m2": 1.24, "asymmetry": 0.43}, "C6": {"Vzz_1e21_V_per_m2": 3.76, "asymmetry": 0.93}, "C7": {"Vzz_1e21_V_per_m2": 4.74, "asymmetry": 0.02}, "C8": {"Vzz_1e21_V_per_m2": 3.37, "asymmetry": 0.89}, "C9": {"Vzz_1e21_V_per_m2": 4.45, "asymmetry": 0.71}, "C10": {"Vzz_1e21_V_per_m2": 0.5, "asymmetry": 0.48}, "C11": {"Vzz_1e21_V_per_m2": 3.37, "asymmetry": 0.5}, "C12": {"Vzz_1e21_V_per_m2": 3.74, "asymmetry": 0.16}, "C13": {"Vzz_1e21_V_per_m2": -0.67, "asymmetry": 0.64}, "C14": {"Vzz_1e21_V_per_m2": 0.53, "asymmetry": 0.86}, "C15": {"Vzz_1e21_V_per_m2": -0.43, "asymmetry": 0.98}, "C16": {"Vzz_1e21_V_per_m2": -0.6, "asymmetry": 0.62}, "C17": {"Vzz_1e21_V_per_m2": 0.56, "asymmetry": 0.24}, "C18": {"Vzz_1e21_V_per_m2": 3.31, "asymmetry": 0.49}, "C19": {"Vzz_1e21_V_per_m2": 3.8, "asymmetry": 0.19}, "C20": {"Vzz_1e21_V_per_m2": 4.47, "asymmetry": 0.77}, "C21": {"Vzz_1e21_V_per_m2": 1.06, "asymmetry": 0.71}, "C22": {"Vzz_1e21_V_per_m2": 3.38, "asymmetry": 0.85}, "C23": {"Vzz_1e21_V_per_m2": 4.72, "asymmetry": 0.04}, "C24": {"Vzz_1e21_V_per_m2": 3.75, "asymmetry": 0.94}, "O1": {"Vzz_1e21_V_per_m2": -8.15, "asymmetry": 0.16, "isotope": "17O", "quadrupole_coupling_size_MHz": 5.05, "highest_NQR_line_MHz": 1.51}, "O2": {"Vzz_1e21_V_per_m2": -8.24, "asymmetry": 0.18, "isotope": "17O", "quadrupole_coupling_size_MHz": 5.1, "highest_NQR_line_MHz": 1.52}, "O3": {"Vzz_1e21_V_per_m2": -15.2, "asymmetry": 0.06, "isotope": "17O", "quadrupole_coupling_size_MHz": 9.38, "highest_NQR_line_MHz": 2.81}, "O4": {"Vzz_1e21_V_per_m2": 10.4, "asymmetry": 0.42, "isotope": "17O", "quadrupole_coupling_size_MHz": 6.45, "highest_NQR_line_MHz": 1.87}, "O5": {"Vzz_1e21_V_per_m2": 10.3, "asymmetry": 0.41, "isotope": "17O", "quadrupole_coupling_size_MHz": 6.39, "highest_NQR_line_MHz": 1.86}, "O6": {"Vzz_1e21_V_per_m2": -14.5, "asymmetry": 0.03, "isotope": "17O", "quadrupole_coupling_size_MHz": 9.0, "highest_NQR_line_MHz": 2.7}, "Cl1": {"Vzz_1e21_V_per_m2": 15.8, "asymmetry": 0.53, "isotope": "35Cl", "quadrupole_coupling_size_MHz": 31.2, "highest_NQR_line_MHz": 16.3}, "Cl2": {"Vzz_1e21_V_per_m2": 15.2, "asymmetry": 0.63, "isotope": "35Cl", "quadrupole_coupling_size_MHz": 30.0, "highest_NQR_line_MHz": 15.9}, "Cl3": {"Vzz_1e21_V_per_m2": 15.4, "asymmetry": 0.61, "isotope": "35Cl", "quadrupole_coupling_size_MHz": 30.3, "highest_NQR_line_MHz": 16.1}, "Cl4": {"Vzz_1e21_V_per_m2": 15.8, "asymmetry": 0.51, "isotope": "35Cl", "quadrupole_coupling_size_MHz": 31.3, "highest_NQR_line_MHz": 16.3}}}, "ground_state": {"method": "r²SCAN+rVV10", "program": "dft", "energy_above_hull_meV_per_atom": 182, "magnetic_order": "none"}, "notes_on_the_results": {"notes": ["By Löwdin's projections, Re1's d orbitals hold 5.11 electrons, and dxy + dx²−y² − (dxz + dyz)/2 − dz² is +1.12, with z along the axis of Vzz; Re2's d orbitals hold 5.11 electrons, and dxy + dx²−y² − (dxz + dyz)/2 − dz² is +1.08, with z along the axis of Vzz. These counts move charge from anions to cations, so they compare only between sites with like neighbours, and to about 0.03 electron. A positive imbalance makes Vzz more positive, but uneven p orbitals, which aren't counted, often outweigh it.", "Where the asymmetry is near 1, Vzz's sign and axis say little.", "The remaining notes are on the crystal's structure and ground state.", "The crystal's relaxation moved far from the starting structure.", "Its volume ends 5% smaller than in the measured structure from which it began. The calculation leaves out thermal and zero-point expansion.", "In our tests on crystals of molecules, so narrow a gap in r²SCAN+rVV10 was typically 25 to 40% narrower than HSE06's."]}, "run_times": {"this_property": ["r²SCAN+rVV10 single point with electric field gradients (74 atoms, 54 k-points, 800 eV cutoff): 2.8 min on 16 vCPUs (AMD EPYC).", "r²SCAN+rVV10 single point (74 atoms, 54 k-points): 78 s on 16 vCPUs (AMD EPYC).", "Together these used 65 vCPU-minutes."]}}